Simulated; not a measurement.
{"formula": "Eu2ZnGe2OS6", "space_group": "P-42_1m", "property": "relaxed structure and ground state", "method": {"name": "revPBE+D3", "program": "dft", "in_general": "The crystal is relaxed with density functional theory in a plane-wave PAW code, using revPBE+D3, with spin. That is revPBE, a GGA functional, with the D3(BJ) correction for dispersion forces. DFT starts from a learned potential's guess (PET-MAD or PET-OMat) where that lies near the starting structure, and from the starting structure too where the guess goes far. A few collinear magnetic orders are tried wherever a moment survives, and the relaxation keeps the starting symmetry unless such an order lowers it. All this is at 0 K, for perfectly ordered crystals, without zero-point energy, spin–orbit coupling or a Hubbard U.", "caveats": ["The ground state's runs didn't search the filling of the open d or f shell, so a state of lower energy, perhaps with a gap, may have been missed."]}, "notes": ["Eu's 4f electrons are in the valence. Functionals often place such levels poorly, and we haven't tested revPBE+D3 on them."], "caution": "Some of these results are doubtful; see the notes after them.", "values": {"volume_Å3_per_atom": 21.78, "density_g_per_cm3": 4.59, "formation_energy_eV_per_atom": -1.292, "band_gap_eV": 0.0, "magnetic_order": "antiferromagnetic", "net_spin_moment_μB_per_formula_unit": 0.0, "largest_atomic_spin_moment_μB": 6.71}, "structure": {"cell": {"a": 9.28, "c": 6.069}, "sites": [["Eu", "4e", 0.8443, 0.6557, 0.0018], ["Ge", "4e", 0.8699, 0.3699, 0.5808], ["Zn", "2b", 0.5, 0.5, 0.5], ["S", "8f", 0.6703, 0.4364, 0.7584], ["S", "4e", 0.8637, 0.3637, 0.2229], ["O", "2c", 0, 0.5, 0.7079]], "relaxed_in": "revPBE+D3", "starting_structure": "a measured one from the Crystallography Open Database", "before_relaxation": {"space_group": "P-42_1m", "cell": {"a": 9.384, "c": 6.151}, "sites": [["Eu", "4e", 0.8422, 0.6578, 0.002], ["Ge", "4e", 0.8729, 0.3729, 0.5793], ["Zn", "2b", 0.5, 0.5, 0.5], ["S", "8f", 0.6759, 0.4372, 0.7482], ["S", "4e", 0.8651, 0.3651, 0.2311], ["O", "2c", 0, 0.5, 0.6976]]}}, "measured": ["The calculation began from the structure of COD 7249574 (Wang et al., CrystEngComm, 2024, doi:10.1039/D4CE01051E)."], "notes_on_the_results": {"notes": ["Relaxed Eu₂ZnGe₂OS₆: space group P-42_1m, 24 atoms in the primitive cell, 21.78 Å³ per atom, 4.59 g/cm³", "Neighbours: Eu has 1 O at 2.71 Å and 7 S (4 at 2.99, 2 at 3.03 and 1 at 3.05 Å). Ge has 1 O at 1.87 Å and 3 S (1 at 2.17 and 2 at 2.23 Å) [GeOS₃ tetrahedron, angles 99 to 118°]. Zn has 4 S at 2.30 Å [ZnS₄ tetrahedron, angles 94 to 118°]. S1 has 1 Ge at 2.23 Å, 1 Zn at 2.30 Å (Ge–S–Zn 108°) and 2 Eu at 2.99 Å. S2 has 1 Ge at 2.17 Å and 3 Eu (2 at 3.03 and 1 at 3.05 Å). O has 2 Ge at 1.87 Å (131° apart) and 2 Eu at 2.71 Å. The shortest Ge–Ge distance is 3.42 Å, Ge–Zn 3.67 Å and Eu–Ge 3.69 Å.", "Formation energy: −1.292 eV per atom, from bcc Eu (space group Im-3m, antiferromagnetic in revPBE+D3), hcp Zn (space group P6_3/mmc), Ge (space group Fd-3m), O₂ molecules and orthorhombic S₈ (space group Fddd).", "Magnetism: undecided, since the lowest states are too close to rank with confidence. One has a net moment of 7.0 μB per formula unit, and the results here are for another, which is antiferromagnetic, with no net moment. Spins are parallel out to 4.96 Å, and opposed in all of the Eu–Eu pairs at 6.07 Å and in none at 7.01 Å. The spins form alternating (001) layers, 6.1 Å apart. The moments within atomic spheres, whose radii are about 0.4 of each atom's shortest bond and so grow with it, are Eu ±6.71 μB.", "This is the lowest state found from 11 collinear starts. On the structure relaxed from parallel spins, rougher runs with fewer k-points give the states these energies in meV per Eu, by the share of Eu–Eu pairs that are opposed: this order (none at 4.09 Å, none at 4.96 Å, all at 6.07 Å and none at 7.01 Å), −2.6; all at 4.09 Å, half at 4.96 Å, all at 6.07 Å and all at 7.01 Å, −2.5; none at 4.09 Å, half at 4.96 Å, all at 6.07 Å and all at 7.01 Å, −2.4; all at 4.09 Å, half at 4.96 Å, all at 6.07 Å and none at 7.01 Å, −2.3; parallel, 0. With the full k-points, and relaxed only where that promised a gain, this state lies 2.7 meV per Eu below parallel spins. Relaxing this order promised next to no gain, so its structure is the one to which the parallel start relaxed. The list leaves out further states, from −2.2 up.", "Band gap (revPBE+D3): none, or under 0.05 eV, as the valence and conduction bands touch or nearly do. They are at most 0.04 eV apart, and the search goes no further. The density of states at the Fermi level, averaged over about 0.1 eV, is 0.13 per eV per atom."]}, "run_times": {"this_calculation": ["The learned potential PET-OMat, first guess at the structure, which DFT may not use (24 atoms): 8 s on 4 vCPUs (Intel Xeon).", "revPBE+D3 single point, 3 runs (24 atoms, spin-polarised): from 54 s (16 k-points) to 63 s (72 k-points, light settings) on 4 vCPUs (Intel Xeon), summing to 2.9 min.", "revPBE+D3 single point, 14 runs (spin-polarised): from 21 s (24 atoms, 72 k-points, light settings) to 87 s (24 atoms, 200 k-points) on 16 vCPUs, summing to 9.2 min.", "revPBE+D3 relaxation (24 atoms, 72 k-points, spin-polarised, 6 steps): 46 s on 16 vCPUs (AMD EPYC).", "revPBE+D3 single point with band energies (48 atoms, 100 k-points, bands at 47 k-points, spin-polarised): 4.9 min on 16 vCPUs (Intel Xeon).", "s-dftd3, D3 dispersion energies at several volumes (24 atoms): 1 s on 4 vCPUs (Intel Xeon).", "Together these used 4.2 vCPU-hours."]}}